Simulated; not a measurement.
{"formula": "MgIr2Sn", "space_group": "Fm-3m", "property": "Mössbauer parameters", "of": {"nucleus": "119Sn"}, "method": {"name": "r²SCAN", "program": "dft", "known_error": "In our tests its isomer shifts missed 27 measured ones by 0.12 mm/s on average, and its splittings were typically a quarter off, and too large for tin(II)."}, "notes": ["The parameters are for atoms at rest. Velocities are for the γ ray of 23.87 keV.", "The isomer shift is against CaSnO₃ or SnO₂, from the density at the nucleus by a straight line that is fitted to the measured shifts of 27 sites. How well it ranks similar crystals hasn't been tested.", "The values leave out spin–orbit coupling."], "structure": {"cell": {"a": 6.308}, "sites": [["Mg", "4a", 0, 0, 0], ["Ir", "8c", 0.25, 0.25, 0.25], ["Sn", "4b", 0.5, 0.5, 0.5]], "relaxed_in": "r²SCAN", "starting_structure": "a calculated one from the Open Quantum Materials Database"}, "values": {"sites": {"Sn": {"isomer_shift_mm_per_s": 0.96, "quadrupole_splitting_mm_per_s": 0}}}, "ground_state": {"method": "r²SCAN", "program": "dft", "energy_above_hull_meV_per_atom": 18, "magnetic_order": "none"}, "notes_on_the_results": {"notes": ["By Löwdin's projections, Sn's valence shell holds 1.35 s and 3.07 p electrons. These counts move charge from anions to cations, so they compare only between sites with like neighbours, and to about 0.03 electron. In a few test crystals an s electron was worth about +3.6 mm/s of shift, and a p electron −0.4.", "The remaining notes are on the crystal's structure and ground state.", "Spin–orbit coupling takes the ground state's density of states at the Fermi level from 0.41 to 0.27 per eV per atom."]}, "run_times": {"this_property": ["r²SCAN single point with electric field gradients, 2 runs (4 atoms): 10 s (18×18×18 k-mesh) and 20 s (25×25×25 k-mesh) on 4 vCPUs (AMD EPYC).", "r²SCAN single point (4 atoms, 15×15×15 k-mesh): 8 s on 4 vCPUs (AMD EPYC).", "Together these used 2.5 vCPU-minutes."]}}